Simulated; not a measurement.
{"material": "YZn12", "space_group": "I4/mmm (139)", "method": "Plane-wave PAW DFT in our DFT code, on a perfect, fully ordered crystal, which may really be disordered, or stable only at another pressure or temperature. The main method, r²SCAN, relaxed it at 0 K within its space group, and searched its primitive cell for a lower electronic or magnetic state. Its Fermi surface is in r²SCAN, PBEsol, LAK (the meta-GGA of Lebeda, Aschebrock and Kümmel), HSE06 and r²SCAN with spin–orbit coupling, all from that structure and any moments, with no further search. Spin–orbit coupling is left out unless it's named. The interpolated bands were cut into sheets at a row of energies, for a thermal mean at 295 K, and Chambers's formula was summed over the electrons' semiclassical orbits on them, without magnetic breakdown. Except in any section on phonons, the scattering isn't calculated. Every state is assumed to have either the same mean free path λ or the same relaxation time, whose size then cancels from the weak-field Hall coefficient. In r²SCAN, PBEsol, LAK, HSE06 and r²SCAN with spin–orbit coupling the sheets are the program's coarser ones, since the run with the usual ones failed. The Hall tensors for assumed scattering in r²SCAN, PBEsol, LAK, HSE06 and r²SCAN with spin–orbit coupling, at 295 K, and any bands' parts of them, come instead from further runs, in which our own code summed the weak-field limit of Chambers's formula over the sheets' triangles, with no orbits. Those sheets were cut at the usual accuracy, though in r²SCAN, PBEsol, LAK, HSE06 and r²SCAN with spin–orbit coupling without the program's optional refinement.", "definitions": "The Hall tensor R is that of E = (R B) × J, and is negative for electrons. Its mean is a third of its trace. The Hall density is 1/|eR|, from that mean, and counts the carriers only for a single round pocket. ρλ is the resistivity times an equal path, and its mean is that of the mean conductivity. The Hall mobility is the size of the mean R over the mean resistivity, so in an anisotropic metal it mixes directions. It's left out where the anisotropy is extreme, or puts it above the mobility for every choice of axes. The ballistic conductance is per area of the named plane. x lies along a, y in the plane of a and b, and z at right angles to both.", "tests": "Our tests, as shares of a Hall tensor's largest component (or of 0.5e-10 m³/C, if that is more), for assumed scattering: in the main method, finer meshes and sheets moved about 4,000 metals' tensors at 0 K by a median 0.3%, about one in 100 by over 10%, and the worst by 56%. Our own sum over the triangles stands in for the orbits where the usual sheets failed, where ρλ differs over tenfold between directions, or where the tensors at 0 and 295 K lie very far apart. In PBEsol, VASP with BoltzTraP2 repeated 131 cells of up to 8 atoms within a median 2.5% for equal paths and 5% for equal times, though a tenth were over about 20% off, and the worst 73%. The finer settings moved the mean transverse magnetoresistance at 100 T nm by a median 0.3% of itself and up to 20%, where it's over 0.001%. HSE06's k-mesh is twice as coarse as the others', and neither it nor the phonons' meshes were tested.", "lab_check": "Our Hall coefficients missed their lab check, which was fixed beforehand for equal paths. In 15 nonmagnetic compounds at room temperature, two of them silicides and none an aluminide, the main method's differed from the measured ones by a median 59%, with one sign wrong, and 5 of 14 elements' signs were wrong too. For equal times the compounds' differed by 57%, with no sign wrong. With the phonons' own scattering they differed by 39%, with no sign wrong, in the 14 that gave a value. Most of the measurements are of films or were read off figures, and three doubtful ones were left out. Other studies of three of our worst misses, which we looked for only afterwards, differ from those used by up to tenfold and lie nearer to ours, so these figures may overstate our errors up to twofold.", "series": ["The Y–Zn system: Hall coefficients", "Crystals in I4/mmm with 4+4+4 Zn and 1 X in the primitive cell: Hall coefficients"], "doubts": ["Some of these results are doubtful; see the notes after them."], "with_the_phonons'_scattering": "Its phonons weren't calculated, so its stability is unchecked too.", "Hall_coefficient_at_295_K_for_assumed_scattering_1e-10_m3_C": {"r²SCAN": {"equal_mean_free_paths": {"field along a": -0.513, "field along c": 4.48, "mean": 1.15}, "equal_relaxation_times": {"field along a": -2.11, "field along c": 0.773, "mean": -1.15}}, "PBEsol": {"equal_mean_free_paths": {"field along a": -0.365, "field along c": 4.85, "mean": 1.37}, "equal_relaxation_times": {"field along a": -2.02, "field along c": 1.05, "mean": -0.999}}, "LAK": {"equal_mean_free_paths": {"field along a": -0.794, "field along c": 4.34, "mean": 0.918}, "equal_relaxation_times": {"field along a": -2.48, "field along c": 0.734, "mean": -1.41}}, "HSE06": {"equal_mean_free_paths": {"field along a": -0.72, "field along c": 4.51, "mean": 1.02}, "equal_relaxation_times": {"field along a": -2.27, "field along c": 0.787, "mean": -1.25}}, "r²SCAN with spin–orbit coupling": {"equal_mean_free_paths": {"field along a": -0.519, "field along c": 4.47, "mean": 1.15}, "equal_relaxation_times": {"field along a": -2.12, "field along c": 0.764, "mean": -1.16}}}, "its_mean_for_equal_paths": {"sign": "All 5 methods with a value have it positive, though they share that assumption.", "range_across_methods_1e-10_m3_C": 0.452, "as_percent_of_their_mean_size": 40.0, "equal_times_give_the_opposite_sign_in": ["r²SCAN", "PBEsol", "LAK", "HSE06", "r²SCAN with spin–orbit coupling"]}, "by_band_in_r²SCAN_for_equal_paths": {"about": "The bands near the Fermi level, upwards in energy, but for those with next to no part. Two that a screw axis sticks together on a face of the zone count as one.", "bands": [{"percent_of_the_conductivity": 19.9, "part_of_the_mean_Hall_coefficient_1e-10_m3_C": 3.05}, {"percent_of_the_conductivity": 47.6, "part_of_the_mean_Hall_coefficient_1e-10_m3_C": 2.78}, {"percent_of_the_conductivity": 26.3, "part_of_the_mean_Hall_coefficient_1e-10_m3_C": -3.93}, {"percent_of_the_conductivity": 6.2, "part_of_the_mean_Hall_coefficient_1e-10_m3_C": -0.746}]}, "magnetoresistance": {"about": "The rise of the resistivity in a field, in % and to no finer than 0.001, for equal paths. It depends only on the field times the path. A mean is over fields and currents along x, y and z. These values have no lab check.", "transverse_mean": {"r²SCAN": {"100 T nm": 2.9, "1000 T nm": 73.0}, "PBEsol": {"100 T nm": 2.9, "1000 T nm": 72.0}, "LAK": {"100 T nm": 3.0, "1000 T nm": 73.0}, "HSE06": {"100 T nm": 3.0, "1000 T nm": 73.0}, "r²SCAN with spin–orbit coupling": {"100 T nm": 2.9, "1000 T nm": 73.0}}, "longitudinal_mean": {"r²SCAN": {"100 T nm": 1.9, "1000 T nm": 31.0}, "PBEsol": {"100 T nm": 1.8, "1000 T nm": 30.0}, "LAK": {"100 T nm": 1.9, "1000 T nm": 31.0}, "HSE06": {"100 T nm": 1.9, "1000 T nm": 31.0}, "r²SCAN with spin–orbit coupling": {"100 T nm": 1.8, "1000 T nm": 31.0}}, "in_r²SCAN_at_100_T_nm": {"field along x": {"current along x": 2.6, "current along y": 3.8, "current along z": 2.1}, "field along y": {"current along x": 3.8, "current along y": 2.6, "current along z": 2.1}, "field along z": {"current along x": 2.8, "current along y": 2.8, "current along z": 0.31}}}, "Fermi_surface": {"r²SCAN": {"rho_lambda_1e-16_ohm_m2": {"along a": 20.0, "along c": 11.1, "mean": 15.8}, "mean_speed_1e5_m_s": 11.2, "ballistic_conductance_1e15_S_m2": {"(001)": 0.59, "(100)": 0.385, "(110)": 0.405, "(101)": 0.549, "(111)": 0.522}}, "PBEsol": {"rho_lambda_1e-16_ohm_m2": {"along a": 19.7, "along c": 11.3, "mean": 15.8}, "mean_speed_1e5_m_s": 10.5, "ballistic_conductance_1e15_S_m2": {"(001)": 0.586, "(100)": 0.391, "(110)": 0.41, "(101)": 0.545, "(111)": 0.52}}, "LAK": {"rho_lambda_1e-16_ohm_m2": {"along a": 20.6, "along c": 11.0, "mean": 15.9}, "mean_speed_1e5_m_s": 11.2, "ballistic_conductance_1e15_S_m2": {"(001)": 0.59, "(100)": 0.375, "(110)": 0.397, "(101)": 0.549, "(111)": 0.52}}, "HSE06": {"rho_lambda_1e-16_ohm_m2": {"along a": 20.3, "along c": 11.1, "mean": 15.9}, "mean_speed_1e5_m_s": 12.2, "ballistic_conductance_1e15_S_m2": {"(001)": 0.59, "(100)": 0.38, "(110)": 0.4, "(101)": 0.549, "(111)": 0.521}}, "r²SCAN with spin–orbit coupling": {"rho_lambda_1e-16_ohm_m2": {"along a": 20.0, "along c": 11.1, "mean": 15.8}, "mean_speed_1e5_m_s": 11.1, "ballistic_conductance_1e15_S_m2": {"(001)": 0.589, "(100)": 0.385, "(110)": 0.405, "(101)": 0.549, "(111)": 0.522}}}, "at_0_K": {"Hall_coefficient_1e-10_m3_C": {"r²SCAN": {"equal_mean_free_paths": {"field along a": -0.449, "field along c": 4.48, "mean": 1.19}, "equal_relaxation_times": {"field along a": -2.06, "field along c": 0.791, "mean": -1.11}}}, "largest_change_of_a_component_with_finer_meshes_and_sheets_in_r²SCAN": {"equal_mean_free_paths": {"1e-10_m3_C": 0.002, "percent_of_the_largest_component": 0.0}, "equal_relaxation_times": {"1e-10_m3_C": 0.005, "percent_of_the_largest_component": 0.2}}}, "copper_calculated_likewise": {"Hall_coefficient_at_295_K_1e-10_m3_C": {"with_the_phonons'_scattering": {"r²SCAN": -0.399, "PBEsol": -0.389, "RPBE": -0.477}, "equal_mean_free_paths": {"r²SCAN": -0.357, "PBEsol": -0.358, "LAK": -0.35, "HSE06": -0.375}, "equal_relaxation_times": {"r²SCAN": -0.452, "PBEsol": -0.453, "LAK": -0.444, "HSE06": -0.472}}, "transverse_magnetoresistance_at_100_T_nm_percent": {"r²SCAN": 0.027, "PBEsol": 0.027, "LAK": 0.027, "HSE06": 0.028}}, "structure_in_r²SCAN": {"conventional_cell": {"lengths_A": [8.7468, 8.7468, 5.1311], "angles_deg": [90.0, 90.0, 90.0]}, "primitive_vectors_A": [[-4.3734, 4.3734, 2.5656], [4.3734, -4.3734, 2.5656], [4.3734, 4.3734, -2.5656]], "fractional_sites": [["Y", 0.0, 0.0, 0.0], ["Zn", 0.5, 0.5, 0.5], ["Zn", 0.0, 0.0, 0.5], ["Zn", 0.5, 0.0, 0.0], ["Zn", 0.0, 0.5, 0.0], ["Zn", 0.0, 0.3545, 0.3545], ["Zn", 0.0, 0.6455, 0.6455], ["Zn", 0.3545, 0.0, 0.3545], ["Zn", 0.6455, 0.0, 0.6455], ["Zn", 0.5, 0.2816, 0.7816], ["Zn", 0.5, 0.7184, 0.2184], ["Zn", 0.2816, 0.5, 0.7816], ["Zn", 0.7184, 0.5, 0.2184]]}, "notes_on_the_results": {"doubts": ["The mean Hall coefficient's sign depends on the scattering: r²SCAN's for equal paths is the opposite of that for equal times, and so may be wrong.", "In r²SCAN its bands' parts of the mean Hall coefficient for equal paths nearly cancel, so unequal scattering could change even its sign."]}, "run_times": ["r²SCAN relaxation of the crystal, with a search for lower electronic states, in our DFT code (13 atoms): 1,004 s on 32 vCPUs (Intel Xeon).", "r²SCAN Fermi sheets at 295 K, with their orbits in a magnetic field, in our DFT code, in which at least one calculation stopped for want of memory: 235 s on 16 vCPUs (Intel Xeon).", "r²SCAN Fermi sheets at 295 K, with their orbits in a magnetic field, in our DFT code (13 atoms): 63 s on 16 vCPUs (AMD EPYC).", "r²SCAN Fermi sheets at 0 K, with their orbits in a magnetic field, in our DFT code, 2 runs (13 atoms): 62 to 78 s each on 16 vCPUs (AMD EPYC, Intel Xeon).", "PBEsol Fermi sheets at 295 K, with their orbits in a magnetic field, in our DFT code, in which at least one calculation stopped for want of memory: 134 s on 16 vCPUs (AMD EPYC).", "PBEsol Fermi sheets at 295 K, with their orbits in a magnetic field, in our DFT code (13 atoms): 61 s on 16 vCPUs (AMD EPYC).", "LAK Fermi sheets at 295 K, with their orbits in a magnetic field, in our DFT code, in which at least one calculation stopped for want of memory: 152 s on 16 vCPUs (AMD EPYC).", "LAK Fermi sheets at 295 K, with their orbits in a magnetic field, in our DFT code (13 atoms): 129 s on 16 vCPUs (Intel Xeon).", "HSE06 Fermi sheets at 295 K, with their orbits in a magnetic field, in our DFT code, in which at least one calculation stopped for want of memory: 210 s on 16 vCPUs (AMD EPYC).", "HSE06 Fermi sheets at 295 K, with their orbits in a magnetic field, in our DFT code (13 atoms): 81 s on 16 vCPUs (Intel Xeon).", "r²SCAN with spin–orbit coupling Fermi sheets at 295 K, with their orbits in a magnetic field, in our DFT code, in which at least one calculation stopped for want of memory: 732 s on 16 vCPUs (Intel Xeon).", "r²SCAN with spin–orbit coupling Fermi sheets at 295 K, with their orbits in a magnetic field, in our DFT code (13 atoms): 171 s on 16 vCPUs (AMD EPYC).", "r²SCAN Fermi sheets at 295 K, for the sum over their triangles, in our DFT code (13 atoms): 87 s on 16 vCPUs (Intel Xeon).", "PBEsol Fermi sheets at 295 K, for the sum over their triangles, in our DFT code (13 atoms): 31 s on 16 vCPUs (AMD EPYC).", "LAK Fermi sheets at 295 K, for the sum over their triangles, in our DFT code (13 atoms): 39 s on 16 vCPUs (AMD EPYC).", "HSE06 Fermi sheets at 295 K, for the sum over their triangles, in our DFT code (13 atoms): 254 s on 16 vCPUs (Intel Xeon).", "r²SCAN with spin–orbit coupling Fermi sheets at 295 K, for the sum over their triangles, in our DFT code (13 atoms): 278 s on 16 vCPUs (Intel Xeon)."]}